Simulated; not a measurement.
{"step": "Ru(CH3C(CH2)CHC(CH2)CH2)(EtCp)* → Ru(EtCp)* + CH3C(CH2)CHC(CH2)CH2*", "abbreviations": {"EtCp": "ethylcyclopentadienyl, C7H9"}, "face": "Ru(10-15)", "about": "Part of a network of reactions for the thermal atomic layer deposition of Ru on itself. The slab was cut from the crystal at rev-vdW-DF2's lattice (a = 2.711, c = 4.276 Å), and is 7.2 Å thick, with its lowest 50% of atoms held. It has narrow (0001) terraces, between steps of both close-packed sorts. In rev-vdW-DF2's tests of this slab with Cl, CO and an adatom, a finer k-mesh than the energies' moved an energy of adsorption by up to 0.01 eV (0.6%), a wider cell (where the site was the same) by 0.01 eV (0.6%), and more held layers by 0.13 eV (7.0%), where the percentages are of those energies' mean size.", "method": "Plane-wave PAW DFT in our DFT code. rev-vdW-DF2 made the structures and vibrations, from starts that learned potentials proposed, and r²SCAN+rVV10, optB88-vdW and RPBE are single points on those structures. optB88-vdW is close kin to rev-vdW-DF2, so their agreement shows little, and RPBE has no dispersion, so it binds large fragments too weakly. A star marks what is adsorbed. Each fragment is alone in its cell on a clean face, where a film that grows is crowded and rough. Energies are electronic, with no zero-point energy unless they say so. The slab is Ru100, with its lowest 50 atoms held, in a cell of 1.69 nm² by 25 Å, with a dipole correction. Its k-mesh is 2×2 shifted for structures and 2×2 shifted for energies, which are extrapolated from a Gaussian smearing of 0.2 eV. Each energy had a search for lower electronic states. rev-vdW-DF2's also tested for a magnet, and the other methods have spin only where it found one. Wavenumbers are with the slab held still, so by the reduced mass the stretch of a bond to one of its atoms is too low, by up to about half where that atom is much the lighter. Reactants and products are each at their lowest found, and apart, from runs that aren't among those timed here. Atoms count as bonded within 1.22 times the sum of their covalent radii plus 0.1 Å, and hollows of different stacking aren't told apart.", "search": "The learned potential PET-MAD began 32 scans, and refined the lowest, which it also tried at 24 other places. Another learned potential climbed from 32 copies of the lowest tops. DFT tried 2 of the lowest paths, and a lower one may exist. Moves between sites and conformers are taken to be faster than the step. One calculator jumped between all these structures, which is the likely cause of any warning on its trajectory's energy.", "known_errors": ["Against 15 barriers of small molecules on Ru, Rh, Ir and NiAl, derived from measurements (three are those of functionals that match molecular beams, one of them RPBE), the mean absolute error was 0.41 eV (46% of the mean size) in rev-vdW-DF2, 0.50 (55%) in r²SCAN+rVV10, 0.35 (39%) in optB88-vdW and 0.16 (18%) in RPBE. On average rev-vdW-DF2 put the 7 from the gas 0.56 eV (77%) too low, the 5 splittings on the surface 0.29 eV (31%) too low and the 3 recombinations 0.28 eV (22%) too high. In rev-vdW-DF2, 29 differences between them of over 0.2 eV (0.87 on average) were 58% off, and 86% had the right sign. So rev-vdW-DF2 missed our pass mark (0.2 eV and 25%, with differences under 50% off and 85% right in sign). RPBE met it. Trends between faces are barely tested. No measured case had a halogen, a precursor or a large ligand, or was on Mo or a silicide.", "In all 26 whole reactions that were checked against tabulated enthalpies (of metal halides, carbonyls and RuO₄), all four methods put the way from the gaseous precursor to the film too far uphill, by a mean 1.6 to 1.9 eV a molecule (47% to 57% of the mean size). Their spread doesn't show this error, and how it's shared among the steps is unknown.", "A random 162 steps were searched again on PET-MAD alone, about three times as hard and from another seed. In rev-vdW-DF2 its top was over 0.1 eV lower (about 14% of a typical barrier) in 24, and that much higher in 11. Only 10 of the lower ones were converged saddles that lead to the products, and those were at most 0.5 eV lower.", "As a test of the program alone, VASP made r²SCAN+rVV10 single points on the same structures for 1099 steps of smaller fragments without spin. Its barriers differed from our DFT code's by a mean 0.004 eV (0.6% of their mean size), and by at most 0.03."], "outcome": "The top is a saddle that was converged on DFT's forces, with a negative curvature along its mode. DFT relaxations from its two sides gave the structures before and after it. Those could stop at 0.05 eV/Å, so either may be a shelf and no true minimum.", "top_above_the_reactants_eV": {"rev-vdW-DF2": 0.15, "r²SCAN+rVV10": 0.15, "optB88-vdW": 0.14, "RPBE": 0.15, "range": "0.01 eV, 7% of their mean size (0.01 eV without RPBE)"}, "reaction_energy_eV": {"rev-vdW-DF2": -1.2, "r²SCAN+rVV10": -1.48, "optB88-vdW": -1.03, "RPBE": -1.38, "range": "0.45 eV, 35% of their mean size (0.45 eV without RPBE)", "signs": "agree"}, "rates": {"about": "By transition-state theory, at kT/h over the highest in free energy of the top and the two sides, with no tunnelling, diffusion or count of equivalent paths. Where two fragments meet, a constant is per site, and is to be multiplied by both coverages. The adsorbate's atoms vibrate harmonically on a rigid slab, with imaginary modes and those under 50 cm⁻¹ raised to that, which understates the entropy of what is loosely bound.", "°C": [200, 300, 400], "forward": {"rev-vdW-DF2_zero_point_change_to_the_top_eV": -0.01, "rev-vdW-DF2_prefactor_over_the_top_at_300_°C_per_s": "6.1e+12", "log10_rate_constant_per_s": {"rev-vdW-DF2": [11.2, 11.5, 11.7], "r²SCAN+rVV10": [11.3, 11.6, 11.8], "optB88-vdW": [11.4, 11.7, 11.8], "RPBE": [11.3, 11.6, 11.8], "range": [0.2, 0.2, 0.1], "range_without_RPBE": [0.2, 0.2, 0.1]}}, "backward": {"rev-vdW-DF2_zero_point_change_to_the_top_eV": -0.04, "rev-vdW-DF2_prefactor_over_the_top_at_300_°C_per_s": "1.0e+13", "log10_rate_constant_per_s": {"rev-vdW-DF2": [-1.1, 1.4, 3.2], "r²SCAN+rVV10": [-4.0, -1.0, 1.1], "optB88-vdW": [0.9, 3.0, 4.6], "RPBE": [-2.9, -0.1, 1.9], "range": [4.9, 4.0, 3.5], "range_without_RPBE": [4.9, 4.0, 3.5]}}}, "in_rev-vdW-DF2": {"apart": {"Ru(CH3C(CH2)CHC(CH2)CH2)(EtCp)*": "Ru to 5 Ru; C to 1 Ru (×8); H to 1 Ru", "Ru(EtCp)*": "Ru to 5 Ru; C to 1 Ru (×4)", "CH3C(CH2)CHC(CH2)CH2*": "C to 1 Ru (×5); C to 2 Ru"}, "along_the_path": {"before": {"eV_against_the_top_on_the_structures_mesh": -0.14, "parting_Ru1–C2_Å": 2.22, "bonded": "Ru to 5 Ru; C to 1 Ru (×8); H to 1 Ru"}, "top": {"eV_against_the_top_on_the_structures_mesh": 0.0, "parting_Ru1–C2_Å": 2.54, "bonded": "Ru to 5 Ru; C to 1 Ru (×7); H to 1 Ru"}, "after": {"eV_against_the_top_on_the_structures_mesh": -0.22, "parting_Ru1–C2_Å": 3.05, "bonded": "Ru to 5 Ru; C to 1 Ru (×9)"}}, "at_the_top": {"bonds_to_the_slab_Å": {"Ru1–Ru(s)": [2.47, 2.53, 2.53, 2.72, 2.81], "C5–Ru(s)": [2.3], "C6–Ru(s)": [2.15], "C9–Ru(s)": [2.19], "C11–Ru(s)": [2.27], "C12–Ru(s)": [2.16], "H25–Ru(s)": [1.98], "C27–Ru(s)": [2.23], "C33–Ru(s)": [2.19]}, "own_bonds_Å": {"Ru1–C2": 2.54, "C2–C5": 1.45, "C5–C6": 1.45, "C5–C9": 1.47, "C9–C11": 1.44, "C11–C12": 1.47, "C11–C15": 1.51, "C19–C23": 1.52, "C23–H25": 1.15, "C23–C26": 1.5, "C26–C27": 1.44, "Ru1–C29": 2.24, "C27–C29": 1.48, "Ru1–C31": 2.51, "C29–C31": 1.44, "C26–C33": 1.44, "C31–C33": 1.45}, "bader_charge_e": -0.74, "bader_charges_e": {"Ru1": 0.16, "C2": -0.19, "C5": -0.06, "C6": -0.15, "C9": -0.12, "C11": -0.07, "C12": -0.18, "C15": 0.03, "C19": 0.03, "C23": 0.03, "C26": -0.07, "C27": -0.14, "C29": -0.14, "C31": -0.12, "C33": -0.14}, "work_function_eV": {"clean": 4.87, "with_it": 4.06}, "d_band_centre_of_the_bonded_atoms_when_clean_eV": -1.44, "largest_move_of_a_slab_atom_Å": 0.15, "wavenumbers_cm-1": "126i 43 70 72 85 94 102 107 132 145 155 170 174 197 205 245 262 269 298 319 335 355 369 387 417 422 453 497 542 564 570 589 594 598 609 667 687 700 704 747 764 768 779 812 833 866 868 882 902 955 958 966 968 985 993 1012 1033 1040 1046 1063 1148 1162 1168 1207 1249 1265 1298 1312 1315 1327 1342 1345 1358 1388 1396 1401 1406 1413 1420 1431 1436 1443 1448 2393 2898 2924 2939 2943 2971 2988 3000 3002 3006 3015 3016 3038 3064 3076 3101 3107 3119 3141", "structure_Å": "Ru1 0.00 0.00 0.68; C2 -1.88 -0.69 2.24; H3 -1.49 0.22 2.70; H4 -1.44 -1.62 2.59; C5 -3.32 -0.69 2.06; C6 -3.91 -1.99 1.84; H7 -3.39 -2.84 2.29; H8 -4.99 -2.11 1.80; C9 -3.96 0.63 2.01; H10 -3.28 1.45 2.26; C11 -5.35 1.00 1.92; C12 -5.68 2.43 1.95; H13 -4.92 3.08 2.42; H14 -6.69 2.65 2.30; C15 -6.51 0.06 2.15; H16 -6.66 -0.07 3.24; H17 -6.39 -0.93 1.70; H18 -7.42 0.49 1.71; C19 4.47 3.75 2.63; H20 5.51 4.11 2.58; H21 3.86 4.47 2.05; H22 4.14 3.77 3.68; C23 4.36 2.35 2.05; H24 5.04 1.64 2.56; H25 4.86 2.40 1.02; C26 2.98 1.76 2.05; C27 2.66 0.37 2.24; H28 3.39 -0.35 2.63; C29 1.21 0.28 2.54; H30 0.80 -0.52 3.16; C31 0.69 1.61 2.47; H32 -0.28 1.94 2.83; C33 1.77 2.53 2.19; H34 1.75 3.59 2.45; Ru(s) 0.78 0.49 -1.68; Ru(s) -0.50 -1.89 -0.83; Ru(s) -1.86 0.73 -0.86; Ru(s) 2.65 -0.04 0.06; Ru(s) 1.35 2.38 0.05; Ru(s) -2.98 -1.56 -0.04; Ru(s) -4.38 0.80 -0.12; Ru(s) -5.59 3.15 -0.08; Ru(s) 3.97 2.21 -0.74"}}, "notes": ["Whatever has over nine atoms other than H is in a wider cell than the rest. Each energy is taken against its own cell's clean slab."], "doubts": ["Some of these results are doubtful; see the notes after them."], "notes_on_the_results": {"doubts": ["Ru(CH3C(CH2)CHC(CH2)CH2)(EtCp)* has a ring that lies on the slab, and holds its Ru by only one carbon, so it's well on the way to splitting.", "Ru(EtCp)* has a ring that lies on the slab, and holds its Ru by only one carbon, so it's well on the way to splitting."]}, "run_times": ["a search for a fragment's poses with the learned potential PET-MAD (134 atoms): 2,007 s on 16 vCPUs (AMD EPYC).", "a search for a step's saddles with the learned potential PET-MAD (134 atoms): 3,502 s on 16 vCPUs (Intel Xeon).", "rev-vdW-DF2 search for a saddle and its ends in our DFT code, with the learned potential PET-MAD choosing the steps, 3 runs (134 atoms): 779 to 5,237 s each on 16 vCPUs (AMD EPYC, Intel Xeon).", "rev-vdW-DF2 relaxation of a slab in our DFT code (100 atoms): 60 s on 16 vCPUs (AMD EPYC).", "rev-vdW-DF2 single point on a slab in our DFT code, with a search for lower electronic states, 3 runs (100 to 134 atoms): 44 to 1,506 s each on 16 vCPUs (AMD EPYC, Intel Xeon).", "r²SCAN+rVV10 single point on a slab in our DFT code, with a search for lower electronic states, 2 runs (100 to 134 atoms): 226 to 317 s each on 16 vCPUs (AMD EPYC, Intel Xeon).", "optB88-vdW single point on a slab in our DFT code, with a search for lower electronic states, 2 runs (100 to 134 atoms): 54 to 237 s each on 16 vCPUs (AMD EPYC, Intel Xeon).", "RPBE single point on a slab in our DFT code, with a search for lower electronic states, 2 runs (100 to 134 atoms): 59 to 172 s each on 16 vCPUs (Intel Xeon).", "searches for saddles and their ends with a learned potential, and not DFT (134 atoms): 37 s on one shared H100.", "rev-vdW-DF2 force constants of an adsorbate by finite differences in our DFT code, 6 runs (134 atoms): 1,300 to 3,403 s each on 16 vCPUs (AMD EPYC, Intel Xeon)."]}